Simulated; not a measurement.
{"formula": "Sc3Ni3Zn8", "space_group": "Immm", "property": "Bader charges", "method": {"name": "r²SCAN, with Bader's analysis of the density", "program": "our DFT code", "known_error": "In our tests on over 100 crystals, our DFT code's and VASP's mean charges of an element differed by 0.01 e in the median, and by about 0.3 e at most, in perchlorates, where our DFT code's match a calculation with all the electrons."}, "notes": ["Sites are numbered by element in the order of the structure's list, and are given only where an element's atoms differ by 0.05 e or more.", "A Bader charge is not an oxidation state: in a salt it's usually smaller, and in an alloy it also counts how the atoms share the space.", "Our own script averages the atoms' charges, and gives any maximum of the density on a bond between two like atoms of a non-metal or metalloid to those atoms.", "Electrons between the atoms, as in an electride, count as an atom's unless the density has a maximum there."], "values": {"mean_charges_e": {"Sc": 1.57, "Ni": -0.55, "Zn": -0.38}, "charges_of_unlike_sites_e": {"Ni1": -0.51, "Ni2": -0.57, "Zn1": -0.32, "Zn2": -0.45}, "mean_basin_volumes_Å3": {"Sc": 11.8, "Ni": 14.4, "Zn": 16.6}}, "structure": {"cell": {"a": 4.099, "b": 8.789, "c": 11.737}, "sites": [["Sc", "2a", 0, 0, 0], ["Sc", "4i", 0, 0, 0.3195], ["Ni", "2d", 0.5, 0, 0.5], ["Ni", "4h", 0, 0.1876, 0.5], ["Zn", "8l", 0, 0.2816, 0.1201], ["Zn", "8l", 0, 0.361, 0.3344]], "relaxed_in": "r²SCAN", "starting_structure": "a calculated one from the Alexandria database"}, "ground_state": {"method": "r²SCAN", "program": "our DFT code", "energy_above_hull_meV_per_atom": 52, "magnetic_order": "none"}, "run_times": {"this_property": ["Our DFT code, r²SCAN single point with Bader charges (14 atoms, 432 k-points): 23 s on 16 vCPUs (AMD EPYC)."]}}